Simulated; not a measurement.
{"formula": "Na3TiCl7", "space_group": "Cm", "property": "refractive index and optical absorption", "method": {"name": "r²SCAN+rVV10 by independent particles, moved to HSE06's gap, without excitons, local fields, phonons or spin–orbit coupling", "program": "dft", "known_error": "In our tests on 54 crystals with direct gaps over 1.2 eV, it missed the refractive index measured below the gap by 3% on average, while Abbe numbers were about a quarter too high, and absorption near the edge was often only half the measured."}, "notes": ["The onsets share the error of HSE06's gap. We have no test on such crystals, and in our tests on other compounds of early transition metals HSE06 was usually wider than the measured gap, mostly an edge of absorption, by 0.4 to 1.0 eV.", "The remaining notes are on the crystal's structure and ground state.", "The gap of a halide in r²SCAN+rVV10 is typically 25 to 35% too narrow, by our tests."], "caution": "The crystal's structure or ground state is in some doubt; see the notes after the results.", "structure": {"cell": {"a": 9.015, "b": 9.427, "c": 6.412, "beta": 106.78}, "sites": [["Na", "2a", 0, 0, 0], ["Na", "4b", -0.0196, 0.2733, 0.5276], ["Ti", "2a", 0.4891, 0, 0.0336], ["Cl", "2a", -0.0138, 0, 0.5722], ["Cl", "2a", 0.329, 0, 0.2739], ["Cl", "2a", 0.6429, 0, 0.7936], ["Cl", "4b", 0.1465, 0.3225, 0.2425], ["Cl", "4b", 0.3312, 0.1785, 0.8339]], "relaxed_in": "r²SCAN+rVV10", "starting_structure": "a calculated one from the Alexandria database"}, "values": {"refractive_index_at_long_wavelengths": 1.87, "electronic_permittivity": 3.51, "refractive_index_at_589_nm": 1.99, "refractive_index_at_589_nm_by_polarisation": {"at 23° from c": 1.91, "along b": 1.97, "at 39° from a": 2.08}, "birefringence_at_long_wavelengths": 0.079, "birefringence_at_589_nm": 0.171, "abbe_number": null, "onset_of_direct_absorption_at_1_per_μm_eV": 2.73, "onset_above_band_gap_eV": 0.07, "onset_of_direct_absorption_at_10_per_μm_eV": 2.87, "direct_absorption_at_589_nm_per_μm": 0, "efficiency_of_an_ideal_solar_cell_0.5_μm_thick_by_direct_absorption_percent": 8.0}, "ground_state": {"method": "r²SCAN+rVV10", "program": "dft", "energy_above_hull_meV_per_atom": 72, "magnetic_order": "none"}, "notes_on_the_results": {"notes": ["Every transition is moved up by 1.01 eV, which makes the least direct gap 2.65 eV, as in HSE06. That is also its band gap.", "The transition across r²SCAN+rVV10's least direct gap, at Γ, is weak: its Kane energy 2|p|²/m is 0.02 eV, as a mean over polarisations. No transition at that point up to 3.0 eV higher has a mean Kane energy of 1 eV.", "Some polarisation reaches 1 per μm at 2.70 eV, and at 3.39 eV all of them do, a spread of 0.68 eV. The first polarisation lies at 40° from a and the last nearly perpendicular to the ab plane, 46° apart. In between, the strongest absorption falls back to 1.1 per μm, at 3.28 eV.", "Up to 10 eV, the mean ε₂, smoothed by 0.1 eV, has 5 peaks, of which the lowest in energy and the most prominent are 1.9 at 2.9 eV, 3.5 at 4.6 eV, 3.0 at 5.9 eV and 3.5 at 7.5 eV.", "The mean index rises by 0.1522 from 656 to 486 nm, for an Abbe number of 6.5, which doesn't count, since the crystal absorbs at or near those wavelengths.", "Sunlight (AM1.5G) offers 4.5 mA/cm² above the band gap of 2.65 eV, of which a film 500 nm thick on a mirror, with no reflection at its front, absorbs 3.7. With only the radiative loss of a perfect absorber with that gap, a film's efficiency would be 8.0%.", "The remaining notes are on the crystal's structure and ground state.", "The crystal's relaxation moved far from the starting structure."]}, "run_times": {"this_property": ["HSE06 single point with band energies (11 atoms, 48 k-points, bands at 4 k-points): 18 s on 16 vCPUs (Intel Xeon).", "r²SCAN+rVV10 single point with independent-particle optics (11 atoms, 75 k-points, 98 bands, k·p interpolation between the k-points): 93 s on 4 vCPUs (Intel Xeon).", "r²SCAN+rVV10 single point with independent-particle optics (11 atoms, 75 k-points, 1 k-point for the optics, 25 empty bands): 53 s on 4 vCPUs (Intel Xeon).", "Together these used 15 vCPU-minutes."]}}